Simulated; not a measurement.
{"formula": "NiGa", "space_group": "Pm-3m", "property": "relaxed structure and ground state", "method": {"name": "r²SCAN+D4", "program": "dft", "in_general": "The crystal is relaxed with density functional theory in a plane-wave PAW code, using r²SCAN+D4, with spin. That is r²SCAN, a meta-GGA functional, with the D4 correction for dispersion forces. DFT starts from a learned potential's guess (PET-MAD or PET-OMat) where that lies near the starting structure, and from the starting structure too where the guess goes far. A few collinear magnetic orders are tried wherever a moment survives, and the relaxation keeps the starting symmetry unless such an order lowers it. All this is at 0 K, for perfectly ordered crystals, without zero-point energy, spin–orbit coupling or a Hubbard U. D4 adds an attraction between pairs of atoms, whose strength goes by their elements, their numbers of neighbours and their estimated charges, and a term for triples. For many elements the pairs' strength can change abruptly with the number of neighbours, which put steps of up to 40 meV per atom in the energies of their measured crystals as we scaled the cells. Such steps turned up with Be, Na, Mg, K, Ca, Cr, Mn, Fe, Co, Ni, Rb, Sr, Tc, Ru, Pd, In, Sn, Cs, Ba, Eu, Re, Os, Tl and Pb, though seldom with some of them. Smaller ones, of up to about 7 meV per atom, also turned up with some of the other elements, most often Mo and W."}, "notes": ["The dispersion term of r²SCAN+D4 can change abruptly with an atom's number of neighbours. As we scaled measured crystals' cells, this put steps of up to 12 meV per atom in the energies of some with Ni. We didn't check this crystal or its elements' references for such a step. One could make its cell and energy wrong."], "values": {"volume_Å3_per_atom": 11.78, "density_g_per_cm3": 9.05, "formation_energy_eV_per_atom": -0.39, "band_gap_eV": 0.0, "magnetic_order": "none"}, "structure": {"cell": {"a": 2.867}, "sites": [["Ni", "1a", 0, 0, 0], ["Ga", "1b", 0.5, 0.5, 0.5]], "relaxed_in": "r²SCAN+D4", "starting_structure": "a measured one from the Crystallography Open Database", "before_relaxation": {"space_group": "Pm-3m", "cell": {"a": 2.886}, "sites": [["Ni", "1a", 0, 0, 0], ["Ga", "1b", 0.5, 0.5, 0.5]]}}, "measured": ["Measured at an unlisted temperature: a = 2.886 Å (Guérin and Guivarc’h, Journal of Applied Physics 66, 2122, 1989; COD 1523760). The relaxed volume is 2.0% smaller."], "notes_on_the_results": {"notes": ["Relaxed NiGa: space group Pm-3m, 2 atoms in the primitive cell, 11.78 Å³ per atom, 9.05 g/cm³", "Neighbours: Ni has 8 Ga at 2.48 Å and 6 Ni at 2.87 Å. Ga has 8 Ni at 2.48 Å and 6 Ga at 2.87 Å.", "Formation energy: −0.390 eV per atom, from ferromagnetic fcc Ni (space group Fm-3m) and α-Ga (space group Cmce).", "Magnetism: no moments. No lower state came from starting with parallel spins.", "Band gap (r²SCAN+D4): none, so it is a metal. The density of states at the Fermi level, averaged over about 0.1 eV, is 0.40 per eV per atom."]}, "run_times": {"this_calculation": ["r²SCAN+D4 single point, 4 runs (2 atoms): from 3 s (500 k-points, spin-polarised) to 5 s (2,916 k-points, spin-polarised, light settings) on 4 vCPUs, summing to 14 s.", "r²SCAN+D4 relaxation, 2 runs (2 atoms): 6 s (3,456 k-points, 6 steps) and 8 s (8,192 k-points, 4 steps) on 4 vCPUs.", "r²SCAN+D4 single point with band energies (2 atoms, 2,048 k-points, bands at 288 k-points): 3 s on 4 vCPUs (AMD EPYC).", "Together these used 2.1 vCPU-minutes."]}}